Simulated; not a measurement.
{"formula": "SrGe2F6", "space_group": "C2/c", "property": "elastic stiffness", "method": {"name": "r²SCAN, from the stresses under strains of about 1% with the atoms relaxed, at 0 K", "program": "dft", "known_error": "In our tests of r²SCAN on semiconductors and insulators without moments, the bulk modulus was typically 6% from the measured one (167 crystals), and the shear modulus 4%, mostly too high (57)."}, "notes": ["The constants are the independent ones, in Voigt's notation, with x along a and y in the plane of a and b.", "The first three moduli are a polycrystal's, as Hill's means of Reuss's and Voigt's bounds, and they give the sound speeds and the Debye temperature. The hydrostatic bulk modulus is a single crystal's, in the limit of zero pressure. The minimum conductivity is Cahill's estimate of what vibrations alone would carry in the same solid fully disordered, at high temperature, and isn't the crystal's.", "An elastically stable crystal can still have unstable vibrations.", "The remaining notes are on the crystal's structure and ground state.", "The gap of a halide in r²SCAN is typically 25 to 35% too narrow, by our tests."], "caution": "Some of these results are doubtful; see the notes after them.", "structure": {"cell": {"a": 10.221, "b": 11.453, "c": 7.892, "beta": 132.78}, "sites": [["Sr", "4e", 0, 0.0772, 0.25], ["Ge", "8f", 0.1314, 0.3818, 0.1392], ["F", "8f", 0.1193, 0.0897, 0.6774], ["F", "8f", 0.1726, 0.2333, 0.259], ["F", "8f", 0.1812, 0.4427, 0.3958]], "relaxed_in": "r²SCAN", "starting_structure": "a calculated one from the Alexandria database"}, "values": {"bulk_modulus_GPa": 17.0, "shear_modulus_GPa": 10.0, "young_modulus_GPa": 25.1, "poisson_ratio": 0.25, "elastically_stable": true, "elastic_constants_GPa": {"C11": 38.6, "C12": 26.9, "C13": 6.1, "C22": 36.7, "C23": 6.4, "C33": 22.0, "C44": 9.9, "C55": 9.6, "C66": 22.8, "C15": 2.2, "C25": -3.5, "C35": 6.0, "C46": -1.6}, "density_g_per_cm3": 3.4, "hydrostatic_bulk_modulus_GPa": 14.4, "bulk_modulus_bounds_GPa": [14.4, 19.6], "shear_modulus_bounds_GPa": [7.7, 12.3], "universal_anisotropy_index": 3.4, "bulk_over_shear_modulus": 1.7, "young_moduli_along_x_y_z_GPa": [16.2, 13.8, 15.9], "linear_compressibilities_along_x_y_z_per_TPa": [19.2, 1.26, 49.2], "longitudinal_sound_speed_km_per_s": 2.99, "transverse_sound_speed_km_per_s": 1.72, "mean_sound_speed_km_per_s": 1.9, "debye_temperature_K": 213, "minimum_lattice_thermal_conductivity_W_per_m_K": 0.5}, "ground_state": {"method": "r²SCAN", "program": "dft", "energy_above_hull_meV_per_atom": 87, "magnetic_order": "none"}, "notes_on_the_results": {"notes": ["The crystal is so anisotropic that its polycrystal's moduli are only a rough guide."]}, "run_times": {"this_property": ["r²SCAN relaxation in a fixed cell for the elastic constants, 9 runs (18 atoms, 60 k-points): from 11 s to 23 s (both of those: 5 steps) on 16 vCPUs, summing to 2.2 min."]}}